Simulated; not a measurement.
{"formula": "Ba3CaPt2O9", "space_group": "P-3m1", "property": "electric field gradients and quadrupole couplings", "method": {"name": "r²SCAN", "program": "dft", "known_error": "In our tests on 74 crystals, none a known magnet or with a U, 83 quadrupole couplings lay typically 10% from the measured ones, but small ones can be far off, and in four salts with nearly degenerate d orbitals Fe's Mössbauer splittings were mostly 1.6 to 3 times too large."}, "notes": ["The gradients are for atoms at rest. Vzz is the tensor's principal value of largest size. A coupling is the size of eQVzz/h, for the isotope's tabulated quadrupole moment Q (Stone, IAEA, INDC(NDS)-0833, 2021). A site's number counts its element's sites in the structure's order.", "Spin–orbit coupling is left out, which can move the gradients at and beside Pt. In our tests it moved some heavy elements' by next to nothing, and Bi's in Bi₂Se₃ by over half.", "The gradients are those of the magnetic state, whose order, uneven filling of the orbitals or slight distortion can give a site a gradient or an asymmetry that the structure's symmetry forbids. Where it makes a site's atoms differ, the largest is given. An NQR line leaves out the hyperfine field of that order, which would split it.", "The remaining notes are on the crystal's structure and ground state.", "Without a U, r²SCAN can turn an insulating oxide or halide with moments into a metal.", "r²SCAN can give a metal moments that are too large, or that the real one lacks, and can choose the wrong order."], "caution": "Some of these results are doubtful; see the notes after them.", "structure": {"cell": {"a": 5.843, "c": 7.184}, "sites": [["Ba", "1a", 0, 0, 0], ["Ba", "2d", "1/3", "2/3", 0.3304], ["Ca", "1b", 0, 0, 0.5], ["Pt", "2d", "1/3", "2/3", 0.8392], ["O", "3e", 0.5, 0, 0], ["O", "6i", 0.1782, 0.8218, 0.6835]], "relaxed_in": "r²SCAN", "starting_structure": "a calculated one from the Alexandria database"}, "values": {"sites": {"Ba1": {"Vzz_1e21_V_per_m2": -0.7, "asymmetry": 0.0, "isotope": "137Ba", "quadrupole_coupling_size_MHz": 3.97, "highest_NQR_line_MHz": 1.99}, "Ba2": {"Vzz_1e21_V_per_m2": 0.76, "asymmetry": 0.0, "isotope": "137Ba", "quadrupole_coupling_size_MHz": 4.35, "highest_NQR_line_MHz": 2.17}, "Ca": {"Vzz_1e21_V_per_m2": -0.37, "asymmetry": 0.0, "isotope": "43Ca", "quadrupole_coupling_size_MHz": 0.36, "highest_NQR_line_MHz": 0.077}, "Pt": {"Vzz_1e21_V_per_m2": null}, "O1": {"Vzz_1e21_V_per_m2": 14.7, "asymmetry": 0.01, "Vzz_axis": "towards a neighbouring Pt", "isotope": "17O", "quadrupole_coupling_size_MHz": 9.11, "highest_NQR_line_MHz": 2.73}, "O2": {"Vzz_1e21_V_per_m2": 14.3, "asymmetry": 0.01, "Vzz_axis": "towards a neighbouring Pt", "isotope": "17O", "quadrupole_coupling_size_MHz": 8.84, "highest_NQR_line_MHz": 2.65}}}, "ground_state": {"method": "r²SCAN", "program": "dft", "energy_above_hull_meV_per_atom": 31, "magnetic_order": "ferromagnetic"}, "notes_on_the_results": {"notes": ["In 10²¹ V/m², Vzz comes out as −2.3 (asymmetry 0.00) at Pt. That isn't given as a value, since it's what is left of large parts that cancel, on which our codes have disagreed.", "By Löwdin's projections, O1's p orbital along the axis of Vzz holds 1.45 electrons, and the two across it 1.75 each on average; O2's p orbital along the axis of Vzz holds 1.40 electrons, and the two across it 1.75 each on average. These counts move charge from anions to cations, so they compare only between sites with like neighbours, and to about 0.03 electron. In our tests such counts followed large changes of a gradient, but not always those of about 10%.", "At Ba1, Ba2 and Ca, a coarser mesh of k-points may change the gradient by up to a quarter, or by 0.04 × 10²¹ V/m² where it is small.", "The remaining notes are on the crystal's structure and ground state.", "Another structure of this formula, one built by analogy with a form of Ba₃CaIr₂O₉, in space group C2/c, lies 27 meV per atom below the crystal.", "The Pt ions lie on a symmetry axis and, by a rough count from the net moment, may have their d level partly filled. Uniform strains that split it led to no clearly lower state, but no run started from a Jahn–Teller distortion that alternates from ion to ion. So r²SCAN could have missed a gap that needs such a distortion, or an order of the orbitals or charges.", "The ground state's Fermi level lies about 0.3 eV below a gap of about 1.2 eV, with 2 holes between them for every 15 atoms.", "The moments vanish in a run with spin–orbit coupling, so the magnetic order that is given may exist only without it."]}, "run_times": {"this_property": ["r²SCAN single point with electric field gradients, 2 runs (15 atoms, spin-polarised): 30 s (525 k-points) and 41 s (972 k-points) on 16 vCPUs (AMD EPYC).", "r²SCAN single point (15 atoms, 576 k-points, spin-polarised): 43 s on 16 vCPUs (AMD EPYC).", "Together these used 30 vCPU-minutes."]}}